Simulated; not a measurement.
{"material": "amorphous SiO₂/largely crystalline HfO₂ with an oxide layer of 75% Ga and 25% Ge", "family": "dipole layers between amorphous silica and largely crystalline hafnia", "design": {"dopant": "Ge", "codopant": "Ga", "share": 75}, "added_cations_1e14_per_cm2": {"Ga": 5.44, "Ge": 1.81}, "method": "Learned potentials made this structure. NEP89 quenched the two films, and PET-MAD relaxed them, and then, with every mass set to 25 u, melted the middle of the stack at 5000 K, held it at 3200 K for 4.5 ps, cooled it to 1400 K in 9 ps and then to 100 K, and relaxed it. r²SCAN at 500 eV (PAW, Γ point, dipole correction) then relaxed it for up to 12 steps, towards 0.12 eV/Å. Atoms tagged 0 stayed where the potentials put them, and those tagged 2 moved as one body. The undoped stacks' and crystalline oxides' values were calculated beforehand in the DFT code, with the same PAW files. A threshold shift is the vacuum step of a blank, which is the same stack with a layer of HfO₂, less this stack's.", "check_against_measurements": "This method missed its check: for six elements, differences between mean shifts were 0.32 V off, where 0.25 was allowed and predicting no change gives 0.44. That supports a large change's direction, and not its size. The other quantities are unchecked. No measured shift was compared for Ga. No measured shift was compared for Ge.", "limits": "There is no silicon channel, gate metal or fixed charge, and the layer was put at the interface by hand. The potentials have no explicit long-range electrostatics. PET-MAD's energies favour large dipoles more than r²SCAN's do, so it probably exaggerates differences between layers. The slab's free faces can set its gap. The melt's height is fixed by an assumed volume for each oxide, which the added thickness mostly repeats.", "note": "This is one small glass. Its step scatters from glass to glass by 0.6 to 1.2 V, depending on the layer, so only the mean of many is a prediction. A state's shares are as the DFT code divides it among the atoms, and another division would give other shares.", "zero_of_the_shifts": "The blank only adds HfO₂ to HfO₂, which should shift nothing, yet its vacuum step lies 0.26 ± 0.05 V from that of the stack with no layer, for an unknown cause. So the zero of these shifts is unsure by about that much, and those from the blank were mostly more negative than the measured ones.", "threshold_shift_of_all_cells_V": {"mean": 0.175, "standard_error": 0.072, "cells": 128, "mean_from_the_stack_with_no_layer": 0.44}, "r2SCAN": {"vacuum_step_hafnia_less_silica_eV": -0.918, "slab_gap_eV": 3.877, "highest_filled_state_shares": {"O": 0.93, "Si": 0.0, "Hf": 0.06, "Ge": 0.0, "Ga": 0.0}, "lowest_empty_state_shares": {"O": 0.57, "Si": 0.04, "Hf": 0.13, "Ge": 0.03, "Ga": 0.23}, "threshold_shift_V": -0.873, "largest_force_left_eV_per_angstrom": 0.067, "dopants": {"Ga": {"effective_coordination_number": 4.2, "oxygen_bond_angstrom": 1.872, "share_of_its_oxygens_on_Si": 0.44, "share_of_its_oxygens_on_Hf": 0.72}, "Ge": {"effective_coordination_number": 4.4, "oxygen_bond_angstrom": 1.792, "share_of_its_oxygens_on_Si": 0.11, "share_of_its_oxygens_on_Hf": 0.78}}, "Si_O_Si_bridges": 42, "oxygens_on_one_Si": 13, "O_O_bonds": 0}, "structure_from_the_learned_potentials": {"cell_angstrom": [10.5, 10.5, 29.0], "elements": "O O Si O Si O Si O O O O Si O Si O O Si O O O O O O Si O O O O Si O O O Si Si Si O O Si O O Si O Si O O Si Si O O Si O Si Si O Si Si O O O O O O O O O O O Si O O Si Si Hf O O Hf O Hf Hf O O O O O O Hf O Hf O O O O O Hf Hf O Hf Hf O O Hf Hf O O Hf Hf Hf O O Hf O Hf O O O O O O Hf Hf O O O Hf O Hf O O O O O O O O O O O O Hf O O O Hf Hf Ge Ga O Ga Ga O O O Ga O O O O O Ge O O O O Ga Ga", "tags": "111000110001001010101111110011110111101001001100010100001011100110110101222222112212222211212222122111211211212111222212121211211121111121121121111111111111111111111", "positions_angstrom": [[7.199, 1.852, 12.359], [3.044, 6.428, 10.009], [0.461, 7.29, 12.999], [10.055, 2.446, 9.141], [4.059, 4.326, 6.191], [10.076, 6.903, 7.983], [3.274, 6.877, 11.588], [9.042, 7.154, 15.204], [9.13, 8.247, 6.104], [6.52, 6.773, 7.946], [8.006, 0.011, 6.036], [4.94, 9.293, 10.879], [5.602, 4.932, 6.125], [1.937, 6.441, 5.883], [0.631, 7.771, 9.877], [5.473, 0.71, 6.774], [8.704, 5.758, 14.215], [7.048, 4.171, 8.178], [3.201, 8.855, 15.355], [9.766, 10.467, 7.889], [8.649, 0.563, 10.41], [5.505, 8.099, 9.933], [4.049, 10.443, 10.176], [3.684, 1.396, 9.577], [6.948, 3.812, 10.771], [4.81, 9.856, 17.053], [3.003, 5.303, 5.345], [2.064, 6.485, 7.509], [7.645, 0.417, 11.713], [8.404, 4.177, 12.95], [4.768, 4.726, 9.767], [4.121, 5.77, 12.41], [3.913, 1.186, 6.618], [9.627, 7.305, 10.441], [5.995, 3.702, 9.465], [6.246, 10.06, 11.463], [1.808, 6.848, 12.271], [9.46, 9.825, 6.399], [5.824, 4.012, 13.285], [7.665, 1.368, 8.231], [1.809, 9.397, 6.141], [8.212, 7.874, 9.829], [6.841, 5.403, 7.123], [6.835, 9.361, 8.15], [8.38, 10.088, 12.865], [0.996, 2.898, 10.045], [6.793, 7.977, 9.005], [0.389, 10.054, 5.615], [3.007, 0.001, 5.908], [4.602, 5.002, 13.761], [3.948, 2.685, 5.899], [3.252, 4.989, 9.204], [1.074, 7.456, 8.344], [0.328, 6.162, 5.578], [9.141, 1.09, 8.905], [9.542, 6.713, 6.456], [3.431, 4.043, 14.37], [3.537, 4.511, 7.672], [5.098, 2.282, 9.504], [4.91, 6.097, 14.925], [1.825, 4.205, 9.475], [3.166, 1.264, 8.063], [1.465, 8.93, 7.704], [0.403, 3.228, 11.506], [3.927, 8.372, 11.785], [2.218, 7.992, 5.379], [0.724, 10.07, 16.271], [7.032, 3.459, 12.36], [8.254, 5.712, 6.343], [2.277, 1.872, 10.287], [6.946, 0.243, 7.28], [9.77, 0.291, 16.122], [9.826, 8.767, 23.217], [2.822, 2.27, 21.649], [8.071, 4.674, 23.644], [8.075, 0.859, 22.129], [9.82, 2.272, 21.646], [4.573, 0.859, 22.132], [4.592, 4.961, 18.169], [8.324, 1.095, 20.017], [2.823, 7.517, 21.632], [1.074, 9.911, 23.649], [9.84, 6.312, 17.875], [8.077, 9.916, 23.65], [9.824, 4.99, 21.829], [6.325, 8.768, 23.221], [6.323, 10.244, 21.84], [1.076, 6.105, 22.112], [8.632, 4.679, 15.467], [1.192, 3.487, 19.118], [4.571, 9.915, 23.655], [6.811, 9.243, 18.98], [9.829, 7.518, 21.629], [2.825, 3.523, 23.23], [6.324, 3.526, 23.225], [8.072, 2.23, 23.601], [2.8, 2.292, 19.327], [9.822, 3.524, 23.228], [9.826, 10.244, 21.834], [6.269, 8.749, 14.787], [6.156, 7.327, 19.42], [4.909, 7.873, 15.853], [4.575, 2.228, 23.605], [4.459, 3.496, 19.602], [7.926, 5.014, 17.98], [1.074, 0.858, 22.128], [9.868, 2.518, 19.437], [1.056, 6.25, 19.983], [1.074, 7.469, 23.588], [10.014, 7.445, 19.65], [1.074, 4.668, 23.646], [1.003, 5.118, 17.485], [4.634, 1.012, 19.864], [6.33, 5.327, 19.19], [6.324, 4.991, 21.824], [8.077, 7.475, 23.583], [6.319, 2.27, 21.645], [2.826, 4.988, 21.832], [2.789, 7.506, 19.436], [8.075, 6.108, 22.11], [2.579, 0.748, 17.96], [4.576, 4.672, 23.646], [8.171, 3.647, 19.637], [2.824, 8.766, 23.22], [0.98, 1.087, 19.933], [8.005, 8.556, 14.017], [1.07, 2.225, 23.602], [8.17, 6.653, 19.977], [9.658, 0.897, 17.752], [1.33, 6.327, 16.007], [6.326, 7.521, 21.631], [1.987, 8.44, 17.714], [1.099, 3.597, 15.936], [1.098, 8.826, 19.982], [4.867, 7.012, 17.669], [9.61, 3.671, 17.628], [4.578, 7.474, 23.583], [7.641, 6.642, 13.362], [6.358, 2.656, 19.436], [2.824, 10.242, 21.836], [7.333, 6.965, 17.442], [4.418, 8.828, 19.576], [4.574, 6.107, 22.111], [0.952, 10.07, 18.449], [2.795, 3.047, 15.639], [1.535, 8.116, 15.77], [3.011, 1.407, 15.166], [3.247, 0.028, 16.298], [9.84, 4.601, 11.848], [2.716, 5.757, 18.234], [8.664, 9.6, 15.917], [3.396, 3.368, 17.284], [8.097, 10.486, 18.573], [9.81, 7.879, 11.988], [9.458, 8.977, 18.359], [9.54, 5.704, 10.492], [9.531, 1.566, 15.194], [6.376, 3.733, 17.52], [5.25, 10.207, 18.742], [6.525, 1.062, 18.183], [10.238, 5.777, 13.411], [0.627, 8.348, 14.162], [4.39, 6.3, 20.041], [9.742, 3.237, 15.798], [8.841, 7.821, 16.9]]}, "structure_after_r2SCAN": {"cell_angstrom": [10.5, 10.5, 29.0], "elements": "O O Si O Si O Si O O O O Si O Si O O Si O O O O O O Si O O O O Si O O O Si Si Si O O Si O O Si O Si O O Si Si O O Si O Si Si O Si Si O O O O O O O O O O O Si O O Si Si Hf O O Hf O Hf Hf O O O O O O Hf O Hf O O O O O Hf Hf O Hf Hf O O Hf Hf O O Hf Hf Hf O O Hf O Hf O O O O O O Hf Hf O O O Hf O Hf O O O O O O O O O O O O Hf O O O Hf Hf Ge Ga O Ga Ga O O O Ga O O O O O Ge O O O O Ga Ga", "tags": "111000110001001010101111110011110111101001001100010100001011100110110101222222112212222211212222122111211211212111222212121211211121111121121121111111111111111111111", "positions_angstrom": [[7.21, 1.751, 12.35], [3.077, 6.409, 9.962], [0.475, 7.133, 12.937], [10.055, 2.446, 9.141], [4.059, 4.326, 6.191], [10.076, 6.903, 7.983], [3.293, 6.832, 11.546], [9.099, 6.945, 15.054], [9.13, 8.247, 6.104], [6.52, 6.773, 7.946], [8.006, 0.011, 6.036], [4.935, 9.252, 10.874], [5.602, 4.932, 6.125], [1.937, 6.441, 5.883], [0.63, 7.743, 9.88], [5.473, 0.71, 6.774], [8.717, 5.556, 14.094], [7.048, 4.171, 8.178], [3.288, 8.691, 15.145], [9.766, 10.467, 7.889], [8.654, 0.526, 10.388], [5.501, 8.064, 9.927], [4.066, 10.398, 10.146], [3.7, 1.356, 9.572], [6.995, 3.705, 10.719], [4.871, 9.663, 16.878], [3.003, 5.303, 5.345], [2.064, 6.485, 7.509], [7.665, 0.331, 11.691], [8.444, 4.058, 12.873], [4.782, 4.663, 9.772], [4.191, 5.748, 12.335], [3.913, 1.186, 6.618], [9.619, 7.237, 10.393], [6.01, 3.65, 9.441], [6.253, 9.995, 11.453], [1.82, 6.717, 12.196], [9.46, 9.825, 6.399], [5.854, 3.921, 13.195], [7.665, 1.368, 8.231], [1.809, 9.397, 6.141], [8.209, 7.852, 9.823], [6.841, 5.403, 7.123], [6.835, 9.361, 8.15], [8.43, 9.975, 12.795], [1.026, 2.843, 10.032], [6.793, 7.977, 9.005], [0.389, 10.054, 5.615], [3.007, 0.001, 5.908], [4.611, 4.884, 13.643], [3.948, 2.685, 5.899], [3.272, 4.951, 9.208], [1.074, 7.456, 8.344], [0.328, 6.162, 5.578], [9.141, 1.09, 8.905], [9.542, 6.713, 6.456], [3.406, 3.885, 14.088], [3.537, 4.511, 7.672], [5.116, 2.23, 9.483], [4.908, 5.879, 14.89], [1.853, 4.162, 9.485], [3.166, 1.264, 8.063], [1.465, 8.93, 7.704], [0.44, 3.151, 11.494], [3.902, 8.339, 11.762], [2.218, 7.992, 5.379], [0.829, 9.867, 16.105], [7.061, 3.35, 12.302], [8.254, 5.712, 6.343], [2.296, 1.817, 10.286], [6.946, 0.243, 7.28], [9.875, 0.084, 15.938], [9.929, 8.518, 23.019], [2.926, 2.021, 21.45], [8.174, 4.425, 23.445], [8.178, 0.611, 21.93], [9.924, 2.023, 21.447], [4.676, 0.611, 21.933], [4.687, 4.753, 17.92], [8.45, 0.828, 19.825], [2.926, 7.269, 21.433], [1.177, 9.663, 23.451], [9.951, 6.091, 17.67], [8.18, 9.667, 23.451], [9.928, 4.742, 21.631], [6.428, 8.52, 23.023], [6.426, 9.996, 21.641], [1.179, 5.857, 21.913], [8.675, 4.478, 15.358], [1.284, 3.252, 18.92], [4.674, 9.667, 23.456], [6.905, 9.005, 18.758], [9.932, 7.269, 21.431], [2.928, 3.274, 23.031], [6.427, 3.278, 23.026], [8.175, 1.981, 23.402], [2.881, 2.071, 19.144], [9.926, 3.276, 23.029], [9.929, 9.996, 21.635], [6.349, 8.552, 14.653], [6.27, 7.085, 19.232], [4.972, 7.718, 15.718], [4.679, 1.979, 23.407], [4.529, 3.273, 19.345], [8.016, 4.761, 17.758], [1.178, 0.61, 21.929], [9.955, 2.28, 19.249], [1.155, 6.009, 19.788], [1.177, 7.221, 23.389], [10.121, 7.201, 19.457], [1.178, 4.419, 23.447], [1.12, 4.907, 17.274], [4.729, 0.788, 19.676], [6.418, 5.08, 18.972], [6.427, 4.743, 21.625], [8.18, 7.227, 23.384], [6.423, 2.022, 21.446], [2.929, 4.74, 21.633], [2.915, 7.283, 19.244], [8.178, 5.86, 21.911], [2.663, 0.563, 17.753], [4.679, 4.424, 23.447], [8.25, 3.392, 19.426], [2.927, 8.518, 23.021], [1.08, 0.852, 19.746], [8.082, 8.376, 13.873], [1.173, 1.976, 23.404], [8.278, 6.395, 19.788], [9.753, 0.677, 17.56], [1.454, 6.141, 15.818], [6.429, 7.272, 21.432], [2.125, 8.247, 17.53], [1.159, 3.404, 15.712], [1.198, 8.587, 19.786], [4.944, 6.838, 17.518], [9.712, 3.435, 17.444], [4.681, 7.226, 23.384], [7.643, 6.453, 13.265], [6.426, 2.444, 19.23], [2.927, 9.994, 21.637], [7.424, 6.721, 17.273], [4.529, 8.611, 19.424], [4.678, 5.858, 21.912], [1.049, 9.852, 18.275], [2.848, 2.868, 15.38], [1.639, 7.941, 15.623], [3.091, 1.225, 14.936], [3.329, -0.133, 16.09], [9.852, 4.518, 11.736], [2.815, 5.546, 18.045], [8.763, 9.395, 15.746], [3.473, 3.218, 16.998], [8.187, 10.258, 18.365], [9.784, 7.738, 11.97], [9.56, 8.75, 18.177], [9.538, 5.633, 10.393], [9.652, 1.356, 15.003], [6.463, 3.494, 17.299], [5.344, 9.978, 18.565], [6.621, 0.837, 18.005], [10.269, 5.617, 13.304], [0.655, 8.206, 14.075], [4.5, 6.063, 19.849], [9.816, 3.027, 15.618], [8.925, 7.599, 16.745]]}, "run_times": ["melt and quench of 2 cells with the learned potential PET-MAD, 64 runs (165 atoms): 2,608 to 5,691 s each on 4 vCPUs (AMD EPYC, Intel Xeon).", "r²SCAN relaxation, 128 runs (165 atoms): 103 to 816 s each on 16 vCPUs (AMD EPYC, Intel Xeon).", "HSE06 single point, 4 runs (165 atoms): 396 to 759 s each on 16 vCPUs (AMD EPYC)."]}